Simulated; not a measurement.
{"formula": "GaP", "space_group": "F-43m", "property": "sound speeds, the Debye temperature, and rough estimates of the thermal conductivity", "method": {"name": "Christoffel's equation for sound, starting from the crystal as relaxed in optB86b-vdW", "program": "VASP 6.6.1", "run_in": "optB86b-vdW", "by_quantity": ["Debye temperature, longitudinal speed of sound, transverse speed of sound: optB86b-vdW, from the elastic constants"], "in_general": "The elastic constants, from strained cells in the ground state's own method, give the speeds and the Debye temperature. Cahill's model gives the conductivity of a glass, and Slack's formula a rough one for the crystal, with no scattering calculated and the anharmonicity guessed from Poisson's ratio. In our test on 51 measured crystals, with r²SCAN's elastic constants, Slack's was typically off by a factor of 2.6, either way. The ground state's own program gives the stresses. Our own scripts fit the elastic constants to them, and apply the published formulas."}, "structure": {"cell": {"a": 5.478}, "sites": [["Ga", "4a", 0, 0, 0], ["P", "4c", 0.25, 0.25, 0.25]], "relaxed_in": "optB86b-vdW", "starting_structure": "a measured one from the Crystallography Open Database"}, "values": {"longitudinal_sound_speed_of_a_polycrystal_in_km/s": 6.03, "shear_sound_speed_of_a_polycrystal_in_km/s": 3.55, "Debye_mean_of_the_sound_speeds_in_km/s": 3.91, "highest_sound_speed_in_any_direction_in_km/s": 6.39, "lowest_sound_speed_in_any_direction_in_km/s": 2.98, "acoustic_impedance_of_a_polycrystal_in_MRayl": 24.5, "Debye_temperature_from_the_elastic_constants_in_K": 425, "least_lattice_thermal_conductivity_at_300_K_by_Cahill's_model_in_W/(m_K)": 0.86, "lattice_thermal_conductivity_at_300_K_by_Slack's_formula_in_W/(m_K)": 35.1}, "notes_on_the_results": {"notes": ["Sound, from the elastic constants by VASP's optB86b-vdW: in a polycrystal 6.03 km/s lengthwise and 3.55 in shear, from a bulk modulus of 79.7 GPa, a shear modulus of 51.3 GPa and a density of 4.07 g/cm³. Its acoustic impedance is 24.5 MRayl.", "The three waves' speeds in km/s are 5.60, 4.00 and 4.00 along a. Over all directions they range from 2.98 to 6.39.", "Debye temperature: 425 K, from a mean speed of 3.91 km/s, which is over the single crystal's directions and weights the slowest waves most.", "Cahill's model gives 0.86 W/(m K) at 300 K for the conductivity that its lattice would have as a glass, which is roughly the least that it could have.", "Slack's formula gives 35 W/(m K) at 300 K, for 2 atoms in the primitive cell and a Grüneisen parameter of 1.43, which is only guessed from Poisson's ratio, 0.23. No scattering of phonons was calculated."]}, "run_times": {"this_calculation": ["The learned potential PET-OMat, finite-difference Hessian to precondition DFT's relaxation, 2 runs (2 atoms): 7 to 8 s each on 4 vCPUs (AMD EPYC).", "VASP, optB86b-vdW relaxation in a fixed cell for the elastic constants, 2 runs (2 atoms, 432 k-points, 2 steps): 23 to 24 s each on 16 vCPUs (AMD EPYC).", "Together these used 14 vCPU-minutes."]}}